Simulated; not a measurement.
{"formula": "Co2MnSi", "space_group": "Fm-3m", "property": "relaxed structure and ground state", "method": {"name": "vdW-DF2", "program": "VASP 6.6.1", "in_general": "The crystal is relaxed with density functional theory in VASP, a plane-wave PAW code, using vdW-DF2, a nonlocal van der Waals functional, with spin. DFT starts from a learned potential's guess (PET-MAD or PET-OMat) where that lies near the starting structure, and from the starting structure too where the guess goes far. A few collinear magnetic orders are tried wherever a moment survives, and the relaxation keeps the starting symmetry unless such an order lowers it. All this is at 0 K, for perfectly ordered crystals, without zero-point energy, spin–orbit coupling or a Hubbard U. VASP gives the energies, forces and stresses, and our own optimiser moves the atoms and the cell, with the stress corrected for the finite cutoff.", "caveats": ["This functional's exchange is a GGA's, which makes a magnetic insulator's gap far too narrow, or closes it. In our test rev-vdW-DF2 gave NiCl₂ 1.0 eV, where HSE06 gave 4.2."]}, "notes": ["This functional's exchange is a GGA's, which makes a magnetic insulator's gap far too narrow, or closes it. In our test rev-vdW-DF2 gave NiCl₂ 1.0 eV, where HSE06 gave 4.2."], "values": {"volume_Å3_per_atom": 11.82, "density_g_per_cm3": 7.05, "formation_energy_eV_per_atom": -0.249, "band_gap_eV": 0.0, "magnetic_order": "ferromagnetic", "net_spin_moment_μB_per_formula_unit": 5.0, "largest_atomic_spin_moment_μB": 2.93}, "structure": {"cell": {"a": 5.74}, "sites": [["Co", "8c", 0.25, 0.25, 0.25], ["Mn", "4a", 0, 0, 0], ["Si", "4b", 0.5, 0.5, 0.5]], "relaxed_in": "vdW-DF2", "starting_structure": "a calculated one from the Materials Project", "before_relaxation": {"space_group": "Fm-3m", "cell": {"a": 5.585}, "sites": [["Co", "8c", 0.25, 0.25, 0.25], ["Mn", "4a", 0, 0, 0], ["Si", "4b", 0.5, 0.5, 0.5]]}}, "notes_on_the_results": {"notes": ["Relaxed Co₂MnSi: space group Fm-3m, 4 atoms in the primitive cell, 11.82 Å³ per atom, 7.05 g/cm³", "Neighbours: Co has 4 Mn at 2.49 Å, 4 Si at 2.49 Å and 6 Co at 2.87 Å. Mn has 8 Co at 2.49 Å and 6 Si at 2.87 Å. Si has 8 Co at 2.49 Å and 6 Mn at 2.87 Å.", "Formation energy: −0.249 eV per atom, from ferromagnetic hcp Co (space group P6_3/mmc), antiferromagnetic γ-Mn (space group I4/mmm, not its usual form) and Si (space group Fd-3m).", "Magnetism: ferromagnetic, with a net moment of 5.00 μB per formula unit (μ₀M = 1.232 T). The moments within atomic spheres, whose radii are about 0.4 of each atom's shortest bond and so grow with it, are Co 1.07, Mn 2.93, Si −0.04 μB.", "This is the lowest state found from nine collinear starts. On the structure relaxed from parallel spins, rougher runs with fewer k-points give the states these energies in meV per Co or Mn atom, by the share of pairs that are opposed: parallel, 0; 1/4 of Co–Mn at 2.49 Å and 1/3 of Co–Co at 2.87 Å, +111; 1/4 of Co–Mn at 2.49 Å and half of Co–Co at 2.87 Å (0.8 μB on Co), +137. With each relaxed and with the full k-points, the best other state of this shape lies 136 meV per Co or Mn atom higher. One opposed order ends in a cell of another shape, which differs from this one by a strain of up to 14%, and lies 107 meV per Co or Mn atom above this state. That isn't a coupling of the spins, and isn't counted as one. An order that turns over less often, as with two layers up and two down, or unevenly, as with one spin in four, lies closer to parallel spins, at +111 meV per Co or Mn atom in the rougher runs, but isn't counted as the best other state. The list leaves out further states, from +143 up.", "Band gap (vdW-DF2): none, so it is a metal. The density of states at the Fermi level, averaged over about 0.1 eV, is 0.32 per eV per atom. Its spin polarisation is 100%, in favour of the majority spin. It is a half-metal: the minority spin has a gap of 0.82 eV, with the Fermi level 0.29 eV above the gap's lower edge."]}, "run_times": {"this_calculation": ["VASP, vdW-DF2 single point, 11 runs: from 26 s (4 atoms, 5×5×5 k-mesh, spin-polarised, light settings) to 6.3 min (4 atoms, 8×8×8 k-mesh, spin-polarised, light settings) on 16 vCPUs, summing to 21 min.", "VASP, vdW-DF2 single point (16 atoms, 128 k-points, spin-polarised, light settings): 5.1 min on 32 vCPUs (Intel Xeon).", "The learned potential PET-OMat, finite-difference Hessian to precondition DFT's relaxation, 5 runs: from 9 s (4 atoms) to 11 s (8 atoms) on 4 vCPUs (AMD EPYC), summing to 52 s.", "VASP, vdW-DF2 relaxation, 5 runs (spin-polarised): from 2.2 min (4 atoms, 432 k-points, 3 steps) to 17 min (8 atoms, 216 k-points, 9 steps) on 16 vCPUs (AMD EPYC), summing to 36 min.", "VASP, vdW-DF2 single point with band energies (4 atoms, 13×13×13 k-mesh, bands at 107 k-points, spin-polarised): 71 s on 16 vCPUs (AMD EPYC).", "Together these used 18 vCPU-hours."]}}